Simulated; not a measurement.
{"material": "amorphous Hf₆₆Al₃₄ oxide", "nominal_atomic_percent": {"Al": 12.01, "Hf": 23.32, "O": 64.66}, "how_its_cells_were_made": "The learned potential PET-MAD-S 1.6 cooled 6 melts of about 100 atoms (starting temperature 3900 to 4500 K) at 86 to 99 K/ps, with its pressure corrected to DFT's, to 45% of their starting temperature, and then to 300 K in a few ps. VASP, in r²SCAN+rVV10 without spin, then relaxed each glass's atoms and volume at 0 K. Springs kept the hot anions from pairing. So fast a quench leaves more disorder than a real glass has, and the composition may really crystallise or unmix.", "cells": 6, "density": {"method": "The volume that VASP's r²SCAN+rVV10 gave after the learned potential's quench.", "known_error": "It was 4% from the measured density (root mean square) in 45 oxide glasses and dense films.", "g_per_cm3": 7.75}, "thermal_conductivity": {"method": "Calculated by the harmonic theory of Allen and Feldman, in r²SCAN+rVV10 without spin, by our plane-wave PAW DFT code. That relaxed each cell's atoms again at its volume, to 0.003 eV/Å, and found its force constants by perturbation theory, at 500 eV and Γ. They were interpolated to 4×4×4 wavevectors, with the long-ranged forces of the Born charges. A mode's diffusivity sums its couplings to the others by the heat flux, and we gave that sum's delta function a Gaussian's standard deviation of 1.3 meV, which is four spacings of the lower half of the modes. The modes have Bose–Einstein statistics, and the structure is frozen at every temperature. Anharmonicity, the long free paths of sound waves, any electrons' heat and a film's interfaces are left out.", "known_error": "It usually reads low, and it failed its check on films. For about 55 bulk oxide glasses at room temperature, it gave a median 0.8 of the measured value, and 0.65 to 1.1 for eight in ten. About a quarter of those were measured as diffusivities, which we multiplied by our own heat capacities. For 19 oxide and nitride films the median was 0.8 too, but that range was 0.5 to 1.6, and it predicted the changes between one laboratory's films no better than assuming none. In–Zn and In–Ga–Zn oxides read 0.45 to 0.75, and no oxide of Hf or Zr could be checked. Other temperatures are nearly unchecked, and the cold values can be much lower still, as Si₃N₄'s was at 100 K.", "numerical_tests": "In tests on three to fourteen oxide cells each, other k-points, a higher cutoff or HSE06 moved the value at 300 K by under 2%. Twice the atoms moved Al₂O₃'s by 2%, and SiO₂'s by −1 ± 8%. VASP's force constants, with our own sum, agreed within 3% in two cells.", "at_300_k_w_per_m_k": 0.851, "its_standard_error_over_the_cells": 0.01, "by_cell_at_300_k_w_per_m_k": {"1": 0.888, "2": 0.803, "3": 0.89, "4": 0.857, "5": 0.829, "6": 0.841}, "thermal_diffusivity_at_300_k_mm2_per_s": 0.336, "by_temperature_w_per_m_k": {"100 K": 0.374, "150 K": 0.54, "200 K": 0.675, "250 K": 0.776, "300 K": 0.851, "400 K": 0.947, "500 K": 1.0, "600 K": 1.04}}, "minimum_thermal_conductivity": {"method": "Cahill and Pohl's formula, for comparison, with the speeds of sound from Voigt's averages of VASP's r²SCAN+rVV10 elastic constants. For those a learned potential proposed how the ions follow a strain.", "known_error": "For about 75 oxides and nitrides, the value at 300 K was a median 1.0 times the measured one, and 0.7 to 1.6 for eight in ten. Such cells' Young's moduli average about a fifth under the measured ones, so the speeds are probably a tenth low.", "longitudinal_and_transverse_speeds_km_per_s": [5.12, 2.78], "at_300_k_w_per_m_k": 1.0, "at_high_temperature_w_per_m_k": 1.1}, "thermodynamics": {"method": "Our harmonic sums over the same r²SCAN+rVV10 modes of our DFT code, at constant volume.", "known_error": "They weren't checked against measurements. They leave out anharmonicity, expansion, the glass transition and the configurational entropy.", "heat_capacity_j_per_g_k": {"100 K": 0.126, "150 K": 0.194, "200 K": 0.25, "250 K": 0.294, "300 K": 0.327, "400 K": 0.37, "500 K": 0.395, "600 K": 0.411}, "vibrational_entropy_at_300_k_j_per_k_and_mole_of_atoms": 18.1, "zero_point_energy_mev_per_atom": 74.6}, "vibrations": {"method": "Our sums over the same harmonic r²SCAN+rVV10 modes and Allen–Feldman diffusivities of our DFT code, with the cells pooled. A participation ratio is 1 where all atoms share a mode's energy equally.", "known_error": "They weren't checked against measurements. In four cells of various glasses, VASP's wavenumbers agreed within about 5 cm⁻¹ (root mean square). So small a cell describes the lowest band poorly, and overstates a localised mode's participation ratio.", "columns": ["per cent of the modes", "their mean diffusivity in mm²/s", "per cent of the conductivity at 300 K", "their mean participation ratio at Γ", "per cent of the infrared intensity at Γ, by the Born charges of every cell"], "by_wavenumber_per_cm": {"0 to 50": [1.3, 0.939, 4.9, 0.13, 0.1], "50 to 100": [6.9, 0.461, 13.0, 0.2, 0.7], "100 to 150": [8.7, 0.36, 12.6, 0.22, 1.4], "150 to 200": [7.5, 0.309, 9.0, 0.31, 2.9], "200 to 250": [7.0, 0.283, 7.4, 0.37, 5.7], "250 to 300": [6.8, 0.309, 7.5, 0.39, 9.4], "300 to 350": [7.0, 0.32, 7.6, 0.39, 9.8], "350 to 400": [7.1, 0.326, 7.3, 0.4, 9.7], "400 to 450": [7.1, 0.318, 6.7, 0.37, 9.4], "450 to 500": [6.8, 0.332, 6.1, 0.37, 10.9], "500 to 550": [6.6, 0.315, 5.2, 0.36, 9.1], "550 to 600": [5.5, 0.287, 3.6, 0.32, 7.8], "600 to 650": [4.7, 0.293, 2.8, 0.29, 5.4], "650 to 700": [4.0, 0.284, 2.1, 0.29, 5.0], "700 to 750": [3.8, 0.264, 1.7, 0.25, 3.7], "750 to 800": [3.5, 0.241, 1.2, 0.2, 3.4], "800 to 850": [2.8, 0.201, 0.7, 0.14, 2.7], "850 to 900": [1.8, 0.163, 0.3, 0.1, 1.8], "900 to 950": [0.8, 0.1, 0.1, 0.06, 0.9], "950 to 1000": [0.1, 0.033, 0.0, 0.02, 0.2]}}, "dielectric_response": {"method": "Perturbation theory in r²SCAN+rVV10 by our DFT code, on a shifted 2×2×2 mesh, with the ions' part from the harmonic modes at Γ. One soft mode can dominate that part in a cell, so these are medians over every cell.", "known_error": "These weren't themselves checked against measurements. In 356 oxide cells both constants were a median 2% above those of a method in VASP, whose static constant erred by about 25% against measured oxides. That one was 1.6 to 1.8 times too high for five of nine films with much La or Zr, and only 0.4 to 0.6 of the four highest measured constants, those of Nb₂O₅, SrTa₂O₆, LaLuO₃ and a bismuth borate.", "electronic_dielectric_constant": 3.91, "static_dielectric_constant": 16.5, "mean_born_charges_e": {"Al": 3.0, "Hf": 4.88, "O": -2.31}}, "run_times": ["r²SCAN+rVV10 relaxation, perturbation theory with a field and Allen–Feldman sums in our DFT code, 6 runs (99 to 102 atoms): 617 to 754 s each on 16 vCPUs (AMD EPYC)."]}